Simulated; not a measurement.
{"material": "Si₀.₅Ge₀.₅/Si₀.₇₅Ge₀.₂₅ on Si(110)", "family": "junctions of silicon, germanium and tin", "design": {"substrate": "Si", "face": "110", "first": "Si0.5Ge0.5", "second": "Si0.75Ge0.25"}, "junction": "Si₀.₅Ge₀.₅/Si₀.₇₅Ge₀.₂₅ on Si(110)", "substrate": "Si", "face": "110", "method": "VASP. Each layer is strained to the substrate's lattice and relaxed in r²SCAN+rVV10. Its band edges are HSE06's, plus the shift that spin–orbit coupling gives the valence edge in r²SCAN. A superlattice of the two, relaxed in r²SCAN, lines them up. An alloy's conduction edge is the centre of its lowest unfolded valley. Its valence edge comes from the centre of its cell's three top levels, split again by the standard three-band formula, with its parents' calculated splitting under this strain and the cell's own strength of spin–orbit coupling.", "check_against_measurements": {"summary": "Against 19 measured junctions on (001), the barrier for holes missed by 0.10 eV on average, which passed narrowly. Most were measured by only one laboratory each, 17 have pure silicon as one side, and only three differ in tin, by up to 10%. The four barriers for electrons all join silicon to alloys with at most 35% germanium, so those in germanium-rich or tin alloys are unchecked, as are junctions of germanium with its tin alloys, the (110) face and the gaps.", "properties": {"barrier for holes": {"bar": "met", "least_change_taken_as_resolved": "0.2 eV"}, "barrier for electrons": {"bar": "missed, with only four measured junctions against the six needed, though those were 0.05 eV off on average", "least_change_taken_as_resolved": "0.2 eV"}}}, "limits": "The atoms are at rest and the interfaces abrupt. Each layer is taken as coherent and uniform, whether or not it could be grown so. This method's gaps are mostly too small, by up to about 0.3 eV in cubic III–V compounds, 0.5 in cubic II–VI ones and 0.9 in ZnO, so it can close a narrow gap that is really open. Against the centre of the top levels in cells of 256 atoms, in r²SCAN without spin–orbit coupling, an alloy's valence edge was mostly within 0.04 eV, but up to 0.12 too low in alloys of very unlike anions, whose highest, partly localised level lay up to 0.18 above it. The small cell also mixes the valleys, so the conduction edge can lie 0.3 eV above the cell's lowest level, and is then uncertain by about 0.1.", "definition": "A barrier is the step in energy that a carrier meets in passing from the first layer into the second, as the mean of the superlattice's two interfaces. For electrons it is the second layer's conduction edge less the first's, and for holes the first layer's valence edge less the second's.", "barriers_eV": {"HSE06": {"electrons": -0.05, "holes": 0.251}, "HSE06 with spin–orbit coupling": {"electrons": -0.05, "holes": 0.263}}, "alignment_as_calculated": "of type II, with electrons in the second layer and holes in the first, whose edges lie 0.64 eV apart, though its smaller barrier is near enough to zero for the method's error to change the type", "first_layer": {"material": "Si0.5Ge0.5", "cell": "one special quasirandom structure of 32 atoms", "unstrained_a_by_Vegards_law_A": 5.541, "mean_strain_in_plane_percent": -1.97, "strain_along_growth_axis_percent": 0.76, "mean_tensile_stress_in_plane_GPa": -3.8, "mean_bond_lengths_A": {"Ge–Ge": 2.415, "Si–Ge": 2.373, "Si–Si": 2.337}, "band_gap_eV": {"HSE06": 0.735, "HSE06 with spin–orbit coupling": 0.693}, "HSE06_valleys_above_conduction_edge_eV": {"Δ": [0.23, 0.23, 0.0], "X": [0.36, 0.36, 0.02], "L": [0.92, 0.92, 0.58, 0.58], "Γ": [1.81]}, "splitting_of_top_two_valence_bands_from_its_parents_under_this_strain_eV": 0.098, "small_cells_own_highest_level_above_the_valence_edge_eV": -0.006, "structure_before_relaxing": {"cell_A": [[7.682, 0.0, 0.0], [0.0, 10.864, 0.0], [0.0, 0.0, 7.93]], "symbols": ["Ge", "Si", "Ge", "Ge", "Ge", "Si", "Si", "Si", "Ge", "Ge", "Si", "Ge", "Ge", "Ge", "Ge", "Si", "Si", "Si", "Si", "Ge", "Si", "Si", "Ge", "Si", "Si", "Ge", "Ge", "Ge", "Si", "Ge", "Si", "Si"], "positions_A": [[0.0, 0.0, 0.991], [0.0, 1.358, 2.974], [1.92, 2.716, 2.974], [1.92, 4.074, 0.991], [0.0, 0.0, 4.956], [0.0, 1.358, 6.939], [1.92, 2.716, 6.939], [1.92, 4.074, 4.956], [0.0, 5.432, 0.991], [0.0, 6.79, 2.974], [1.92, 8.148, 2.974], [1.92, 9.506, 0.991], [0.0, 5.432, 4.956], [0.0, 6.79, 6.939], [1.92, 8.148, 6.939], [1.92, 9.506, 4.956], [3.841, 0.0, 0.991], [3.841, 1.358, 2.974], [5.762, 2.716, 2.974], [5.762, 4.074, 0.991], [3.841, 0.0, 4.956], [3.841, 1.358, 6.939], [5.762, 2.716, 6.939], [5.762, 4.074, 4.956], [3.841, 5.432, 0.991], [3.841, 6.79, 2.974], [5.762, 8.148, 2.974], [5.762, 9.506, 0.991], [3.841, 5.432, 4.956], [3.841, 6.79, 6.939], [5.762, 8.148, 6.939], [5.762, 9.506, 4.956]]}, "structure_after_relaxing": {"cell_A": [[7.682, 0.0, 0.0], [0.0, 10.864, 0.0], [0.0, 0.0, 7.896]], "symbols": ["Ge", "Si", "Ge", "Ge", "Ge", "Si", "Si", "Si", "Ge", "Ge", "Si", "Ge", "Ge", "Ge", "Ge", "Si", "Si", "Si", "Si", "Ge", "Si", "Si", "Ge", "Si", "Si", "Ge", "Ge", "Ge", "Si", "Ge", "Si", "Si"], "positions_A": [[0.0, 0.067, 0.987], [-0.027, 1.374, 2.977], [1.935, 2.7, 2.99], [1.949, 4.041, 0.956], [-0.0, 0.01, 4.935], [0.027, 1.374, 6.893], [1.935, 2.699, 6.879], [1.949, 4.041, 4.962], [-0.0, 5.445, 0.987], [0.03, 6.809, 2.977], [1.939, 8.184, 2.991], [1.95, 9.518, 1.018], [0.0, 5.389, 4.935], [-0.03, 6.809, 6.892], [1.937, 8.185, 6.881], [1.95, 9.519, 4.908], [3.841, 0.061, 0.987], [3.868, 1.322, 2.974], [5.747, 2.699, 2.991], [5.733, 4.041, 1.018], [3.841, 0.012, 4.935], [3.814, 1.322, 6.896], [5.748, 2.7, 6.88], [5.733, 4.041, 4.908], [3.841, 5.44, 0.987], [3.812, 6.749, 2.974], [5.745, 8.185, 2.989], [5.732, 9.518, 0.956], [3.841, 5.391, 4.935], [3.87, 6.749, 6.896], [5.743, 8.184, 6.879], [5.732, 9.519, 4.962]]}}, "second_layer": {"material": "Si0.75Ge0.25", "cell": "one special quasirandom structure of 32 atoms", "unstrained_a_by_Vegards_law_A": 5.486, "mean_strain_in_plane_percent": -0.98, "strain_along_growth_axis_percent": 0.31, "mean_tensile_stress_in_plane_GPa": -1.9, "mean_bond_lengths_A": {"Ge–Ge": 2.415, "Si–Ge": 2.379, "Si–Si": 2.346}, "band_gap_eV": {"HSE06": 0.936, "HSE06 with spin–orbit coupling": 0.907}, "HSE06_valleys_above_conduction_edge_eV": {"Δ": [0.09, 0.09, 0.0], "X": [0.18, 0.21, 0.06], "L": [0.98, 0.99, 0.82, 0.83], "Γ": [2.1]}, "splitting_of_top_two_valence_bands_from_its_parents_under_this_strain_eV": 0.058, "small_cells_own_highest_level_above_the_valence_edge_eV": -0.004, "structure_before_relaxing": {"cell_A": [[7.682, 0.0, 0.0], [0.0, 10.864, 0.0], [0.0, 0.0, 7.805]], "symbols": ["Si", "Si", "Si", "Ge", "Si", "Si", "Si", "Si", "Ge", "Si", "Si", "Si", "Ge", "Si", "Si", "Si", "Si", "Si", "Si", "Si", "Si", "Ge", "Ge", "Si", "Ge", "Si", "Ge", "Si", "Si", "Ge", "Si", "Si"], "positions_A": [[0.0, 0.0, 0.976], [0.0, 1.358, 2.927], [1.92, 2.716, 2.927], [1.92, 4.074, 0.976], [0.0, 0.0, 4.878], [0.0, 1.358, 6.829], [1.92, 2.716, 6.829], [1.92, 4.074, 4.878], [0.0, 5.432, 0.976], [0.0, 6.79, 2.927], [1.92, 8.148, 2.927], [1.92, 9.506, 0.976], [0.0, 5.432, 4.878], [0.0, 6.79, 6.829], [1.92, 8.148, 6.829], [1.92, 9.506, 4.878], [3.841, 0.0, 0.976], [3.841, 1.358, 2.927], [5.762, 2.716, 2.927], [5.762, 4.074, 0.976], [3.841, 0.0, 4.878], [3.841, 1.358, 6.829], [5.762, 2.716, 6.829], [5.762, 4.074, 4.878], [3.841, 5.432, 0.976], [3.841, 6.79, 2.927], [5.762, 8.148, 2.927], [5.762, 9.506, 0.976], [3.841, 5.432, 4.878], [3.841, 6.79, 6.829], [5.762, 8.148, 6.829], [5.762, 9.506, 4.878]]}, "structure_after_relaxing": {"cell_A": [[7.682, 0.0, 0.0], [0.0, 10.864, 0.0], [0.0, 0.0, 7.782]], "symbols": ["Si", "Si", "Si", "Ge", "Si", "Si", "Si", "Si", "Ge", "Si", "Si", "Si", "Ge", "Si", "Si", "Si", "Si", "Si", "Si", "Si", "Si", "Ge", "Ge", "Si", "Ge", "Si", "Ge", "Si", "Si", "Ge", "Si", "Si"], "positions_A": [[0.008, 0.01, 0.976], [-0.003, 1.342, 2.925], [1.92, 2.678, 2.946], [1.912, 4.02, 0.976], [0.003, 0.006, 4.86], [0.022, 1.331, 6.802], [1.9, 2.704, 6.78], [1.935, 4.045, 4.859], [-0.018, 5.465, 0.977], [0.024, 6.815, 2.923], [1.92, 8.163, 2.923], [1.918, 9.501, 0.983], [0.006, 5.444, 4.86], [-0.002, 6.831, 6.805], [1.902, 8.186, 6.807], [1.914, 9.506, 4.855], [3.835, -0.015, 0.996], [3.845, 1.337, 2.922], [5.763, 2.7, 2.922], [5.768, 4.052, 1.004], [3.839, -0.021, 4.841], [3.817, 1.322, 6.806], [5.782, 2.73, 6.806], [5.745, 4.071, 4.832], [3.857, 5.437, 0.999], [3.817, 6.795, 2.946], [5.762, 8.168, 2.926], [5.765, 9.527, 0.957], [3.834, 5.415, 4.839], [3.844, 6.809, 6.78], [5.781, 8.193, 6.804], [5.769, 9.531, 4.882]]}}, "superlattice_before_relaxing": {"cell_A": [[7.682, 0.0, 0.0], [0.0, 10.864, 0.0], [0.0, 0.0, 31.357]], "symbols": ["Ge", "Si", "Ge", "Ge", "Ge", "Si", "Si", "Si", "Ge", "Ge", "Si", "Ge", "Ge", "Ge", "Ge", "Si", "Si", "Si", "Si", "Ge", "Si", "Si", "Ge", "Si", "Si", "Ge", "Ge", "Ge", "Si", "Ge", "Si", "Si", "Ge", "Si", "Ge", "Ge", "Ge", "Si", "Si", "Si", "Ge", "Ge", "Si", "Ge", "Ge", "Ge", "Ge", "Si", "Si", "Si", "Si", "Ge", "Si", "Si", "Ge", "Si", "Si", "Ge", "Ge", "Ge", "Si", "Ge", "Si", "Si", "Si", "Si", "Si", "Ge", "Si", "Si", "Si", "Si", "Ge", "Si", "Si", "Si", "Ge", "Si", "Si", "Si", "Si", "Si", "Si", "Si", "Si", "Ge", "Ge", "Si", "Ge", "Si", "Ge", "Si", "Si", "Ge", "Si", "Si", "Si", "Si", "Si", "Ge", "Si", "Si", "Si", "Si", "Ge", "Si", "Si", "Si", "Ge", "Si", "Si", "Si", "Si", "Si", "Si", "Si", "Si", "Ge", "Ge", "Si", "Ge", "Si", "Ge", "Si", "Si", "Ge", "Si", "Si"], "positions_A": [[0.0, 0.067, 0.987], [7.655, 1.374, 2.977], [1.935, 2.7, 2.99], [1.949, 4.041, 0.956], [7.682, 0.01, 4.935], [0.027, 1.374, 6.893], [1.935, 2.699, 6.879], [1.949, 4.041, 4.962], [7.682, 5.445, 0.987], [0.03, 6.809, 2.977], [1.939, 8.184, 2.991], [1.95, 9.518, 1.018], [0.0, 5.389, 4.935], [7.652, 6.809, 6.892], [1.937, 8.185, 6.881], [1.95, 9.519, 4.908], [3.841, 0.061, 0.987], [3.868, 1.322, 2.974], [5.747, 2.699, 2.991], [5.733, 4.041, 1.018], [3.841, 0.012, 4.935], [3.814, 1.322, 6.896], [5.748, 2.7, 6.88], [5.733, 4.041, 4.908], [3.841, 5.44, 0.987], [3.812, 6.749, 2.974], [5.745, 8.185, 2.989], [5.732, 9.518, 0.956], [3.841, 5.391, 4.935], [3.87, 6.749, 6.896], [5.743, 8.184, 6.879], [5.732, 9.519, 4.962], [0.0, 0.067, 8.883], [7.655, 1.374, 10.873], [1.935, 2.7, 10.886], [1.949, 4.041, 8.852], [7.682, 0.01, 12.831], [0.027, 1.374, 14.789], [1.935, 2.699, 14.775], [1.949, 4.041, 12.857], [7.682, 5.445, 8.883], [0.03, 6.809, 10.873], [1.939, 8.184, 10.887], [1.95, 9.518, 8.914], [0.0, 5.389, 12.831], [7.652, 6.809, 14.788], [1.937, 8.185, 14.777], [1.95, 9.519, 12.804], [3.841, 0.061, 8.883], [3.868, 1.322, 10.87], [5.747, 2.699, 10.887], [5.733, 4.041, 8.914], [3.841, 0.012, 12.831], [3.814, 1.322, 14.792], [5.748, 2.7, 14.776], [5.733, 4.041, 12.804], [3.841, 5.44, 8.883], [3.812, 6.749, 10.87], [5.745, 8.185, 10.885], [5.732, 9.518, 8.852], [3.841, 5.391, 12.831], [3.87, 6.749, 14.792], [5.743, 8.184, 14.775], [5.732, 9.519, 12.857], [0.008, 0.01, 16.768], [7.679, 1.342, 18.717], [1.92, 2.678, 18.738], [1.912, 4.02, 16.767], [0.003, 0.006, 20.652], [0.022, 1.331, 22.594], [1.9, 2.704, 22.572], [1.935, 4.045, 20.651], [7.664, 5.465, 16.768], [0.024, 6.815, 18.714], [1.92, 8.163, 18.714], [1.918, 9.501, 16.774], [0.006, 5.444, 20.652], [7.68, 6.831, 22.597], [1.902, 8.186, 22.599], [1.914, 9.506, 20.647], [3.835, 10.849, 16.788], [3.845, 1.337, 18.714], [5.763, 2.7, 18.714], [5.768, 4.052, 16.796], [3.839, 10.843, 20.633], [3.817, 1.322, 22.598], [5.782, 2.73, 22.598], [5.745, 4.071, 20.624], [3.857, 5.437, 16.791], [3.817, 6.795, 18.738], [5.762, 8.168, 18.718], [5.765, 9.527, 16.749], [3.834, 5.415, 20.631], [3.844, 6.809, 22.572], [5.781, 8.193, 22.596], [5.769, 9.531, 20.674], [0.008, 0.01, 24.55], [7.679, 1.342, 26.5], [1.92, 2.678, 26.52], [1.912, 4.02, 24.55], [0.003, 0.006, 28.435], [0.022, 1.331, 30.376], [1.9, 2.704, 30.355], [1.935, 4.045, 28.433], [7.664, 5.465, 24.551], [0.024, 6.815, 26.497], [1.92, 8.163, 26.497], [1.918, 9.501, 24.557], [0.006, 5.444, 28.434], [7.68, 6.831, 30.38], [1.902, 8.186, 30.381], [1.914, 9.506, 28.43], [3.835, 10.849, 24.57], [3.845, 1.337, 26.496], [5.763, 2.7, 26.496], [5.768, 4.052, 24.578], [3.839, 10.843, 28.415], [3.817, 1.322, 30.38], [5.782, 2.73, 30.38], [5.745, 4.071, 28.406], [3.857, 5.437, 24.573], [3.817, 6.795, 26.521], [5.762, 8.168, 26.5], [5.765, 9.527, 24.531], [3.834, 5.415, 28.414], [3.844, 6.809, 30.355], [5.781, 8.193, 30.378], [5.769, 9.531, 28.456]]}, "superlattice_after_relaxing": {"cell_A": [[7.682, 0.0, 0.0], [0.0, 10.864, 0.0], [0.0, 0.0, 31.357]], "symbols": ["Ge", "Si", "Ge", "Ge", "Ge", "Si", "Si", "Si", "Ge", "Ge", "Si", "Ge", "Ge", "Ge", "Ge", "Si", "Si", "Si", "Si", "Ge", "Si", "Si", "Ge", "Si", "Si", "Ge", "Ge", "Ge", "Si", "Ge", "Si", "Si", "Ge", "Si", "Ge", "Ge", "Ge", "Si", "Si", "Si", "Ge", "Ge", "Si", "Ge", "Ge", "Ge", "Ge", "Si", "Si", "Si", "Si", "Ge", "Si", "Si", "Ge", "Si", "Si", "Ge", "Ge", "Ge", "Si", "Ge", "Si", "Si", "Si", "Si", "Si", "Ge", "Si", "Si", "Si", "Si", "Ge", "Si", "Si", "Si", "Ge", "Si", "Si", "Si", "Si", "Si", "Si", "Si", "Si", "Ge", "Ge", "Si", "Ge", "Si", "Ge", "Si", "Si", "Ge", "Si", "Si", "Si", "Si", "Si", "Ge", "Si", "Si", "Si", "Si", "Ge", "Si", "Si", "Si", "Ge", "Si", "Si", "Si", "Si", "Si", "Si", "Si", "Si", "Ge", "Ge", "Si", "Ge", "Si", "Ge", "Si", "Si", "Ge", "Si", "Si"], "positions_A": [[0.004, 0.065, 0.986], [7.656, 1.375, 2.975], [1.934, 2.704, 2.991], [1.938, 4.055, 0.962], [7.682, 0.015, 4.938], [0.028, 1.374, 6.901], [1.936, 2.7, 6.887], [1.951, 4.038, 4.968], [7.685, 5.486, 0.968], [0.031, 6.811, 2.987], [1.937, 8.185, 2.998], [1.941, 9.487, 1.001], [-0.0, 5.383, 4.938], [7.652, 6.81, 6.893], [1.938, 8.189, 6.883], [1.952, 9.526, 4.911], [3.838, 0.028, 1.023], [3.867, 1.321, 2.984], [5.748, 2.704, 2.986], [5.742, 4.065, 1.02], [3.842, 0.02, 4.948], [3.814, 1.324, 6.908], [5.748, 2.7, 6.889], [5.732, 4.036, 4.912], [3.835, 5.45, 0.989], [3.809, 6.749, 2.984], [5.745, 8.184, 3.008], [5.741, 9.507, 0.972], [3.841, 5.388, 4.941], [3.871, 6.751, 6.899], [5.743, 8.188, 6.887], [5.731, 9.525, 4.973], [0.001, 0.069, 8.893], [7.656, 1.381, 10.882], [1.936, 2.707, 10.896], [1.95, 4.043, 8.859], [7.68, 0.012, 12.836], [0.024, 1.337, 14.824], [1.928, 2.676, 14.784], [1.947, 4.039, 12.877], [7.683, 5.449, 8.888], [0.031, 6.808, 10.883], [1.94, 8.183, 10.898], [1.951, 9.518, 8.923], [-0.001, 5.39, 12.845], [7.65, 6.811, 14.803], [1.93, 8.205, 14.8], [1.949, 9.521, 12.813], [3.841, 0.063, 8.892], [3.868, 1.326, 10.874], [5.746, 2.705, 10.9], [5.733, 4.044, 8.923], [3.844, 0.013, 12.828], [3.818, 1.314, 14.791], [5.755, 2.699, 14.81], [5.735, 4.036, 12.827], [3.841, 5.442, 8.885], [3.81, 6.743, 10.876], [5.743, 8.181, 10.895], [5.732, 9.518, 8.863], [3.842, 5.39, 12.842], [3.874, 6.78, 14.778], [5.752, 8.213, 14.797], [5.734, 9.52, 12.861], [0.005, 0.012, 16.768], [7.678, 1.34, 18.718], [1.921, 2.672, 18.737], [1.923, 4.002, 16.761], [0.004, 0.001, 20.648], [0.022, 1.33, 22.585], [1.9, 2.704, 22.563], [1.935, 4.047, 20.643], [7.66, 5.424, 16.788], [0.024, 6.813, 18.706], [1.922, 8.164, 18.707], [1.926, 9.529, 16.789], [0.006, 5.448, 20.649], [7.679, 6.831, 22.595], [1.901, 8.185, 22.595], [1.912, 9.5, 20.643], [3.837, 10.88, 16.753], [3.846, 1.336, 18.705], [5.761, 2.693, 18.719], [5.759, 4.026, 16.795], [3.838, 10.835, 20.619], [3.816, 1.319, 22.585], [5.782, 2.73, 22.588], [5.746, 4.075, 20.618], [3.863, 5.427, 16.79], [3.817, 6.795, 18.73], [5.761, 8.17, 18.7], [5.756, 9.538, 16.733], [3.833, 5.417, 20.624], [3.844, 6.808, 22.567], [5.781, 8.192, 22.587], [5.771, 9.526, 20.663], [0.008, 0.01, 24.539], [7.678, 1.335, 26.49], [1.919, 2.67, 26.511], [1.913, 4.016, 24.544], [0.006, 0.004, 28.429], [0.027, 1.366, 30.341], [1.908, 2.726, 30.344], [1.938, 4.046, 28.414], [7.663, 5.463, 24.546], [0.024, 6.818, 26.489], [1.919, 8.166, 26.487], [1.917, 9.502, 24.548], [0.007, 5.441, 28.421], [7.682, 6.83, 30.364], [1.909, 8.169, 30.358], [1.915, 9.503, 28.421], [3.834, 10.849, 24.562], [3.845, 1.332, 26.493], [5.763, 2.694, 26.485], [5.768, 4.048, 24.571], [3.836, 10.841, 28.417], [3.811, 1.327, 30.381], [5.774, 2.729, 30.346], [5.742, 4.075, 28.384], [3.858, 5.436, 24.571], [3.817, 6.802, 26.517], [5.763, 8.174, 26.492], [5.765, 9.529, 24.52], [3.832, 5.414, 28.402], [3.841, 6.778, 30.367], [5.773, 8.166, 30.355], [5.767, 9.531, 28.454]]}, "run_times": ["r²SCAN+rVV10 relaxation of a strained layer in VASP, 2 runs (32 atoms): 872 to 1,089 s each on 16 vCPUs (AMD EPYC).", "r²SCAN and HSE06 levels of a strained layer in VASP, 2 runs (32 atoms): 1,033 to 1,861 s each on 16 vCPUs (AMD EPYC).", "r²SCAN levels of a strained layer, without and with spin–orbit coupling, in VASP, 2 runs (32 atoms): 288 to 417 s each on 16 vCPUs (AMD EPYC).", "r²SCAN relaxation of the superlattice in VASP (128 atoms): 5,311 s on 60 vCPUs (Intel Xeon)."]}